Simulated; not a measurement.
{"material": "amorphous In₄₁Sn₃₂Zn₂₇ oxide", "family": "amorphous oxide semiconductors", "design": {"base": "In", "second": "Zn", "second_percent": 27, "third": "Sn", "third_percent": 32, "fourth": null, "fourth_percent": 0}, "nominal_atomic_percent": {"In": 16.24, "O": 60.4, "Sn": 12.67, "Zn": 10.69}, "method": "One cell of this glass, which learned potentials quenched from the melt and DFT then relaxed. One cell's values scatter about the glass's. Springs kept the hot anions from pairing. So fast a quench leaves more disorder than a real glass has, and the composition may really crystallise or unmix. VASP then calculated the cells in r²SCAN+rVV10 at one k-point, without spin. A cell counts as relaxed if no force is over 0.15 eV/Å. A learned potential proposes how the ions follow a strain or a field, and directions in which it slides are pinned. That can leave one cell's modulus a fifth too high. The moduli are Voigt's averages, an upper bound. Neighbours are counted within 1.32 times the cation's usual distance to its three nearest anions, and their means are over the cations. The mean bond length averages each kind of bond's median. The formation energy is from the elements' crystals and molecules, whose runs had their own cutoff and k-meshes, with no correction. The electrons' responses are plain r²SCAN's. ε∞ is from our DFT code, by perturbation theory on a 3×3×3 mesh, with the cells as VASP had relaxed them. The ions' part of κ is VASP's, with Born charges from a finite field at one k-point. The spectrum is VASP's, of independent electrons on a 3×3×3 mesh, with the empty bands raised by HSE06's shift. Tauc's line is fitted where α is 30,000 to 200,000 per cm, and no gap is given where it ends well below the cells' lowest transitions. The index is at 633 nm, from our DFT code's ε∞, with that spectrum's dispersion.", "check_against_measurements": {"summary": "Against measurements on dense films and bulk glasses of oxides and oxynitrides, this method's mean error, and its root-mean-square error in a change, were: density 1% low and 5% (45 cases); Young's modulus 18% low and 21% (29 cases); index 1% high and 3% (34 cases); dielectric constant κ 3% low and 37% (76 cases); Tauc gap 13% low and 23% (31 cases, and 1 with no value). Over amorphous materials of all sorts, they were 1% high and 2% for 50 bond lengths, and 1% high and 13% for 53 coordination numbers. No formation energy or thermal conductivity was compared. Those cases had ε∞ from VASP's finite field at one k-point, so the index and κ with our DFT code's ε∞ haven't been compared with measurements.", "properties": {"density": {"bar": "met", "least_change_taken_as_resolved": "12%"}, "Young's modulus": {"bar": "missed, with an error in a change of 21% (23% among films), against a bar of 11% and 64% for predicting no change", "least_change_taken_as_resolved": "26%"}, "refractive index": {"bar": "missed, with an error in a change of 4.1% among films, against a bar of 3.5% and 19% for predicting no change", "least_change_taken_as_resolved": "7%"}, "dielectric constant κ": {"bar": "missed, with an error in a change of 37% (45% among films), against a bar of 15% and 90% for predicting no change", "least_change_taken_as_resolved": "57%"}, "mean bond length": {"bar": "missed, with an error in a change of 2.7% among films, against a bar of 2% and 22% for predicting no change", "least_change_taken_as_resolved": "4%"}, "mean coordination number": {"bar": "missed, with an error in a change of 13% (15% among films), against a bar of 10% and 69% for predicting no change", "least_change_taken_as_resolved": "17%"}}}, "atoms_in_the_cell": {"In": 16, "O": 58, "Sn": 12, "Zn": 10}, "density_g_per_cm3": 6.512, "youngs_modulus_gpa": 116.336, "mean_coordination": 5.237, "mean_bond_length_angstrom": 2.085, "formation_energy_ev_per_atom": -1.72, "static_dielectric_constant": 17.062, "refractive_index": 2.171, "bulk_modulus_gpa": 92.474, "shear_modulus_gpa": 45.08, "electronic_dielectric_constant": 4.416, "hse06_gap_between_levels_at_gamma_ev": 2.177, "failures": [], "structure_from_the_learned_potential": {"cubic_cell_side_angstrom": 10.713, "positions_angstrom": {"In": [[2.49, 9.896, 1.132], [6.138, 5.933, 9.509], [2.456, 0.402, 8.306], [2.225, 4.06, 2.891], [10.344, 9.843, 2.658], [1.114, 1.925, 0.132], [6.303, 0.156, 6.749], [6.397, 3.115, 7.571], [10.575, 5.549, 1.587], [4.63, 8.956, 9.238], [3.503, 3.555, 9.31], [0.221, 8.694, 6.34], [2.806, 6.375, 7.223], [3.636, 3.355, 5.999], [4.618, 1.336, 3.842], [10.67, 8.81, 10.117]], "O": [[5.344, 1.859, 6.008], [4.198, 6.967, 8.896], [1.956, 4.713, 6.117], [3.374, 5.661, 1.944], [5.919, 5.158, 3.119], [3.857, 8.271, 3.475], [0.713, 10.571, 7.185], [9.145, 0.86, 3.003], [2.226, 5.25, 9.163], [1.365, 10.241, 10.049], [7.351, 4.225, 9.171], [3.22, 2.691, 0.631], [4.548, 4.42, 7.519], [10.131, 2.042, 6.182], [8.959, 7.982, 6.54], [7.667, 1.453, 7.92], [9.846, 1.757, 9.699], [1.013, 5.735, 3.292], [7.224, 6.71, 4.912], [1.22, 8.621, 2.13], [7.003, 6.695, 7.786], [9.494, 7.224, 9.375], [3.778, 3.231, 3.947], [0.145, 10.152, 4.676], [10.074, 4.869, 7.487], [6.426, 8.129, 2.686], [8.112, 10.437, 5.717], [6.789, 0.635, 0.484], [3.884, 0.037, 9.945], [6.49, 9.616, 8.5], [9.256, 9.124, 0.897], [7.742, 2.822, 3.928], [8.557, 2.976, 1.327], [0.949, 0.716, 1.816], [1.021, 6.821, 0.103], [4.679, 4.999, 10.574], [6.362, 0.283, 3.408], [10.107, 4.744, 10.364], [8.969, 8.402, 3.391], [0.68, 3.533, 1.574], [1.912, 7.95, 5.408], [0.929, 2.692, 4.244], [3.712, 9.639, 7.372], [5.775, 9.219, 5.518], [1.09, 7.43, 7.939], [3.092, 0.032, 4.655], [9.489, 5.023, 4.867], [7.045, 4.487, 6.081], [9.177, 9.889, 8.853], [8.563, 5.864, 2.083], [5.606, 2.531, 1.901], [4.247, 6.885, 5.844], [4.1, 0.251, 1.913], [3.794, 8.289, 0.453], [5.187, 2.306, 9.226], [7.022, 7.612, 10.447], [1.861, 2.29, 9.006], [2.447, 1.827, 6.609]], "Sn": [[4.846, 1.432, 0.328], [1.273, 0.888, 5.358], [3.742, 8.901, 5.433], [0.138, 3.93, 5.811], [8.038, 8.266, 8.47], [0.26, 5.888, 8.988], [7.399, 1.614, 2.254], [8.773, 3.332, 10.141], [3.107, 6.447, 0.045], [7.659, 4.834, 4.018], [8.003, 7.735, 1.578], [7.626, 8.679, 4.801]], "Zn": [[5.854, 6.048, 6.27], [8.578, 5.882, 6.568], [8.69, 1.376, 4.933], [4.925, 4.313, 1.706], [10.46, 2.211, 2.633], [9.786, 0.941, 7.847], [5.222, 9.529, 2.47], [4.99, 6.762, 3.315], [1.93, 7.428, 3.463], [7.74, 0.341, 9.596]]}}, "structure_relaxed_by_dft": {"cubic_cell_side_angstrom": 10.729, "positions_angstrom": {"In": [[2.465, 9.808, 1.34], [6.137, 5.94, 9.411], [2.46, 0.411, 8.329], [2.333, 3.919, 2.665], [10.302, 9.834, 2.691], [1.063, 1.797, 0.148], [6.271, 0.181, 6.819], [6.372, 3.156, 7.568], [10.597, 5.506, 1.586], [4.607, 8.989, 9.234], [3.519, 3.548, 9.396], [0.282, 8.689, 6.412], [2.875, 6.333, 7.277], [3.611, 3.363, 6.003], [4.603, 1.322, 3.85], [0.006, 8.835, 10.109]], "O": [[5.342, 1.887, 6.063], [4.243, 6.978, 8.907], [1.973, 4.729, 6.161], [3.421, 5.688, 1.937], [5.932, 5.144, 3.148], [3.864, 8.323, 3.463], [0.708, 10.582, 7.239], [9.152, 0.894, 2.959], [2.26, 5.235, 9.232], [1.428, 10.271, 10.16], [7.463, 4.343, 8.983], [3.182, 2.717, 0.751], [4.515, 4.403, 7.568], [10.138, 2.068, 6.194], [9.011, 8.024, 6.556], [7.648, 1.51, 8.029], [9.867, 1.743, 9.727], [1.081, 5.552, 3.264], [7.191, 6.823, 4.782], [1.139, 8.532, 2.257], [7.032, 6.753, 7.695], [9.607, 7.271, 9.275], [3.756, 3.198, 3.965], [0.087, 10.157, 4.721], [10.16, 4.824, 7.53], [6.133, 7.947, 2.1], [8.132, 10.554, 5.85], [6.774, 0.56, 0.559], [3.985, 0.124, 9.838], [6.493, 9.635, 8.522], [9.333, 9.052, 0.887], [7.852, 2.9, 3.883], [8.268, 3.117, 1.164], [0.974, 0.644, 1.909], [1.032, 6.808, 0.126], [4.739, 5.039, 10.598], [6.393, 0.322, 3.455], [10.065, 4.776, 10.373], [8.637, 8.678, 3.309], [0.594, 3.44, 1.538], [1.908, 7.948, 5.395], [0.982, 2.67, 4.273], [3.687, 9.636, 7.363], [5.795, 9.272, 5.535], [1.18, 7.413, 7.969], [3.074, 0.031, 4.688], [9.508, 5.102, 4.95], [7.027, 4.535, 6.046], [9.177, 9.926, 8.906], [8.633, 5.948, 2.174], [5.565, 2.498, 1.972], [4.24, 6.91, 5.874], [4.107, 0.203, 1.927], [3.669, 8.346, 0.362], [5.3, 2.46, 9.429], [7.155, 7.56, 10.319], [1.898, 2.281, 9.095], [2.435, 1.829, 6.652]], "Sn": [[4.838, 1.409, 0.384], [1.255, 0.874, 5.397], [3.746, 8.894, 5.421], [0.173, 3.954, 5.785], [8.06, 8.282, 8.516], [0.304, 5.879, 9.023], [7.411, 1.668, 2.244], [8.767, 3.338, 10.04], [3.127, 6.461, 0.05], [7.71, 4.926, 4.003], [7.967, 7.749, 1.527], [7.72, 8.736, 5.03]], "Zn": [[5.9, 6.149, 6.136], [8.572, 5.739, 6.739], [8.692, 1.421, 4.929], [5.105, 4.331, 1.647], [10.551, 2.162, 2.739], [9.728, 0.925, 7.837], [5.381, 9.577, 2.543], [4.923, 6.754, 3.112], [1.91, 7.289, 3.519], [7.719, 0.335, 9.668]]}}, "run_times": ["r²SCAN response to a field in our DFT code, 4 runs (96 to 101 atoms): 27 to 29 s each on one H100."]}